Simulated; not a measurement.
{"formula": "NaY(CN2)2", "space_group": "Pbcn", "property": "refractive index and optical absorption", "method": {"name": "r²SCAN by independent particles, moved to HSE06's gap, without excitons, local fields, phonons or spin–orbit coupling", "program": "dft", "known_error": "In our tests on 54 crystals with direct gaps over 1.2 eV, it missed the refractive index measured below the gap by 3% on average, while Abbe numbers were about a quarter too high, and absorption near the edge was often only half the measured."}, "notes": ["Local fields, which are strong in a molecule or a molecular ion, would lower the index most along its bonds, and can halve the birefringence.", "The remaining notes are on the crystal's structure and ground state.", "The gap in r²SCAN is typically 20 to 30% too narrow, by our tests."], "structure": {"cell": {"a": 9.917, "b": 7.335, "c": 6.29}, "sites": [["Na", "4c", 0, 0.1213, 0.25], ["Y", "4c", 0, 0.6307, 0.25], ["C", "8d", 0.2467, 0.3779, 0.0853], ["N", "8d", 0.1232, 0.3977, 0.0688], ["N", "8d", 0.1322, 0.1408, 0.6014]], "relaxed_in": "r²SCAN", "starting_structure": "a guess, made by putting other elements into another crystal's structure, and relaxing or resizing it with learned potentials"}, "values": {"refractive_index_at_long_wavelengths": 1.88, "electronic_permittivity": 3.52, "refractive_index_at_589_nm": 1.92, "refractive_index_at_589_nm_by_polarisation": {"along a": 2.34, "along b": 1.68, "along c": 1.68}, "birefringence_at_long_wavelengths": 0.6, "birefringence_at_589_nm": 0.656, "abbe_number": 26, "onset_of_direct_absorption_at_1_per_μm_eV": 5.15, "onset_above_band_gap_eV": 0.12, "onset_of_direct_absorption_at_10_per_μm_eV": 5.32, "direct_absorption_at_589_nm_per_μm": 0, "efficiency_of_an_ideal_solar_cell_0.5_μm_thick_by_direct_absorption_percent": 0.0}, "ground_state": {"method": "r²SCAN", "program": "dft", "energy_above_hull_meV_per_atom": 0, "magnetic_order": "none"}, "notes_on_the_results": {"notes": ["Every transition is moved up by 0.79 eV, which makes the least direct gap 5.02 eV, as in HSE06. That is also its band gap.", "The transition across r²SCAN's least direct gap, at Γ, is forbidden or nearly so: its Kane energy 2|p|²/m is under 0.01 eV. The first transition at that point whose mean Kane energy is 1 eV or more lies 0.63 eV higher.", "The polarisations' onsets lie close together: their spread, from where one reaches 1 per μm to where all do, is 0.05 eV.", "Up to 12 eV, the mean ε₂, smoothed by 0.1 eV, has peaks of 5.9 at 6.0 eV and 4.4 at 7.5 eV.", "The onsets share the error of HSE06's gap. In our tests on crystals other than halides to which it gave 4 to 6 eV, HSE06 missed 14 measured band gaps by 0.4 eV on average, nearly always too narrow, and 28 edges of absorption by as much, either way."]}, "run_times": {"this_property": ["HSE06 single point with band energies (32 atoms, 18 k-points, bands at 7 k-points): 22 s on 16 vCPUs (Intel Xeon).", "r²SCAN single point with independent-particle optics (32 atoms, 36 k-points, 18-point k-mesh for the optics, 213 bands, k·p interpolation between the k-points): 2.0 min on 4 vCPUs (Intel Xeon).", "r²SCAN single point with independent-particle optics (32 atoms, 36 k-points, 1 k-point for the optics, 76 empty bands): 31 s on 4 vCPUs (Intel Xeon).", "Together these used 16 vCPU-minutes."]}}